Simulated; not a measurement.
{"formula": "NaBr", "space_group": "Fm-3m", "property": "relaxed structure and ground state", "method": {"name": "vdW-DF-cx", "program": "VASP 6.6.1", "in_general": "The crystal is relaxed with density functional theory in VASP, a plane-wave PAW code, using vdW-DF-cx, a nonlocal van der Waals functional, with spin. DFT starts from a learned potential's guess (PET-MAD or PET-OMat) where that lies near the starting structure, and from the starting structure too where the guess goes far. A few collinear magnetic orders are tried wherever a moment survives, and the relaxation keeps the starting symmetry unless such an order lowers it. All this is at 0 K, for perfectly ordered crystals, without zero-point energy, spin–orbit coupling or a Hubbard U. VASP gives the energies, forces and stresses, and our own optimiser moves the atoms and the cell, with the stress corrected for the finite cutoff."}, "values": {"volume_Å3_per_atom": 26.77, "density_g_per_cm3": 3.19, "formation_energy_eV_per_atom": -1.617, "band_gap_eV": 4.21, "least_direct_gap_eV": 4.21, "magnetic_order": "none"}, "structure": {"cell": {"a": 5.983}, "sites": [["Na", "4a", 0, 0, 0], ["Br", "4b", 0.5, 0.5, 0.5]], "relaxed_in": "vdW-DF-cx", "starting_structure": "a measured one from the Crystallography Open Database", "before_relaxation": {"space_group": "Fm-3m", "cell": {"a": 5.974}, "sites": [["Na", "4a", 0, 0, 0], ["Br", "4b", 0.5, 0.5, 0.5]]}}, "measured": ["Measured at 305 K: a = 5.974 Å (Deshpande, Acta Crystallographica, 1961; COD 9007464). The relaxed volume is 0.5% larger."], "notes_on_the_results": {"notes": ["Relaxed NaBr: space group Fm-3m, 2 atoms in the primitive cell, 26.77 Å³ per atom, 3.19 g/cm³", "Neighbours: Na has 6 Br at 2.99 Å [NaBr₆ octahedron]. Br has 6 Na at 2.99 Å.", "Formation energy: −1.617 eV per atom, from bcc Na (space group Im-3m) and solid Br₂ (space group Cmce).", "Magnetism: no moments survive from a start with parallel spins.", "Band gap (vdW-DF-cx): 4.21 eV, direct, at Γ."]}, "run_times": {"this_calculation": ["VASP, vdW-DF-cx single point, 2 runs (2 atoms): 7 s (5×5×5 k-mesh, spin-polarised, light settings) and 9 s (7×7×7 k-mesh) on 16 vCPUs (AMD EPYC).", "The learned potential PET-OMat, finite-difference Hessian to precondition DFT's relaxation (2 atoms): 12 s on 4 vCPUs (AMD EPYC).", "VASP, vdW-DF-cx relaxation (2 atoms, 5×5×5 k-mesh, 3 steps): 25 s on 16 vCPUs (AMD EPYC).", "VASP, vdW-DF-cx single point with band energies (2 atoms, 6×6×6 k-mesh, bands at 47 k-points): 13 s on 16 vCPUs (AMD EPYC).", "Together these used 15 vCPU-minutes."]}}